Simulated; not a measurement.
{"material": "amorphous SiO₂/largely crystalline HfO₂ with an oxide layer of 75% Ag and 25% B", "family": "dipole layers between amorphous silica and largely crystalline hafnia", "design": {"dopant": "B", "codopant": "Ag", "share": 75}, "added_cations_1e14_per_cm2": {"Ag": 5.44, "B": 1.81}, "method": "Learned potentials made this structure. NEP89 quenched the two films, and PET-MAD relaxed them, and then, with every mass set to 25 u, melted the middle of the stack at 5000 K, held it at 3200 K for 4.5 ps, cooled it to 1400 K in 9 ps and then to 100 K, and relaxed it. r²SCAN at 500 eV (PAW, Γ point, dipole correction) then relaxed it for up to 12 steps, towards 0.12 eV/Å. Atoms tagged 0 stayed where the potentials put them, and those tagged 2 moved as one body. The undoped stacks' and crystalline oxides' values were calculated beforehand in the DFT code, with the same PAW files. A threshold shift is the vacuum step of a blank, which is the same stack with a layer of HfO₂, less this stack's.", "check_against_measurements": "This method missed its check: for six elements, differences between mean shifts were 0.32 V off, where 0.25 was allowed and predicting no change gives 0.44. That supports a large change's direction, and not its size. The other quantities are unchecked. No measured shift was compared for Ag. No measured shift was compared for B.", "limits": "There is no silicon channel, gate metal or fixed charge, and the layer was put at the interface by hand. The potentials have no explicit long-range electrostatics. PET-MAD's energies favour large dipoles more than r²SCAN's do, so it probably exaggerates differences between layers. The slab's free faces can set its gap. The melt's height is fixed by an assumed volume for each oxide, which the added thickness mostly repeats.", "note": "This is one small glass. Its step scatters from glass to glass by 0.6 to 1.2 V, depending on the layer, so only the mean of many is a prediction. A state's shares are as the DFT code divides it among the atoms, and another division would give other shares.", "zero_of_the_shifts": "The blank only adds HfO₂ to HfO₂, which should shift nothing, yet its vacuum step lies 0.26 ± 0.05 V from that of the stack with no layer, for an unknown cause. So the zero of these shifts is unsure by about that much, and those from the blank were mostly more negative than the measured ones.", "threshold_shift_of_all_cells_V": {"mean": -0.777, "standard_error": 0.094, "cells": 124, "mean_from_the_stack_with_no_layer": -0.51}, "r2SCAN": {"vacuum_step_hafnia_less_silica_eV": -0.487, "slab_gap_eV": 2.247, "highest_filled_state_shares": {"O": 0.38, "Si": 0.01, "Hf": 0.01, "B": 0.0, "Ag": 0.59}, "lowest_empty_state_shares": {"O": 0.33, "Si": 0.02, "Hf": 0.03, "B": 0.01, "Ag": 0.61}, "threshold_shift_V": -0.488, "largest_force_left_eV_per_angstrom": 0.325, "dopants": {"Ag": {"effective_coordination_number": 2.52, "oxygen_bond_angstrom": 2.249, "share_of_its_oxygens_on_Si": 0.54, "share_of_its_oxygens_on_Hf": 0.69}, "B": {"effective_coordination_number": 2.98, "oxygen_bond_angstrom": 1.37, "share_of_its_oxygens_on_Si": 0.5, "share_of_its_oxygens_on_Hf": 0.5}}, "Si_O_Si_bridges": 42, "oxygens_on_one_Si": 12, "O_O_bonds": 0}, "structure_from_the_learned_potentials": {"cell_angstrom": [10.5, 10.5, 29.0], "elements": "O O O O O O Si O Si Si Si O O O O O Si Si Si O O O O O O Si Si Si O O O Si O O O O Si O O O O Si O O O O Si Si O O Si Si O O Si O O O O O Si Si Si Si O O O Si O O O Si O O Hf O O Hf O Hf O O O Hf O Hf O O O O Hf O Hf Hf Hf Hf O O O O O O Hf O O O Hf O Hf O O O O Hf O O Hf Hf O O O Hf O O Hf O Hf O O O Hf Hf O O O Hf Hf O O O O Hf O O B B Ag Ag Ag Ag O Ag Ag O O O O O", "tags": "10111001101101000101001001100010000101111001000010001111001111100101010121112212222122111221211121121122211112112222121221122112211122122111222111111111111111", "positions_angstrom": [[8.052, 2.696, 10.076], [5.072, 6.774, 6.761], [5.223, 6.508, 10.346], [8.631, 4.089, 12.145], [0.86, 6.884, 10.118], [7.881, 7.636, 6.424], [1.552, 8.604, 6.767], [7.479, 7.868, 10.993], [4.22, 5.258, 10.052], [4.148, 9.952, 6.599], [7.024, 9.458, 11.152], [2.934, 8.475, 10.581], [2.979, 3.093, 6.669], [3.621, 0.551, 10.634], [3.766, 5.393, 8.491], [9.77, 1.144, 8.856], [4.413, 2.364, 6.9], [3.795, 5.418, 15.275], [8.202, 1.289, 9.26], [5.037, 3.879, 10.386], [1.189, 4.68, 8.25], [5.832, 3.13, 6.592], [1.123, 8.351, 12.424], [2.469, 7.542, 7.631], [9.342, 5.638, 5.703], [2.744, 4.489, 12.548], [3.849, 9.586, 11.314], [9.357, 4.074, 6.15], [6.7, 7.83, 8.616], [0.802, 9.751, 7.63], [2.978, 5.248, 11.103], [0.252, 5.694, 9.111], [4.373, 0.968, 6.052], [9.897, 6.681, 8.111], [2.63, 5.498, 6.168], [7.542, 5.431, 9.996], [3.447, 0.871, 9.053], [6.058, 1.957, 12.212], [0.632, 9.68, 10.15], [6.042, 4.337, 12.828], [1.226, 4.092, 12.854], [7.42, 2.819, 6.872], [1.883, 1.278, 8.87], [3.661, 3.102, 12.477], [0.444, 3.66, 6.062], [4.423, 2.023, 8.488], [1.805, 4.212, 6.794], [0.62, 0.262, 8.87], [3.841, 6.997, 15.636], [3.784, 10.035, 8.192], [9.432, 7.019, 6.571], [6.34, 7.835, 7.038], [3.371, 9.588, 12.898], [9.967, 4.644, 10.017], [6.753, 6.846, 9.933], [2.059, 8.419, 15.061], [8.34, 2.939, 5.464], [7.462, 1.465, 7.805], [3.434, 5.409, 13.686], [5.416, 9.33, 11.168], [5.192, 3.316, 11.915], [8.518, 4.209, 10.536], [1.893, 9.189, 13.621], [3.541, 6.37, 7.216], [8.438, 3.956, 7.548], [7.593, 10.492, 10.026], [2.795, 9.296, 5.894], [7.869, 10.274, 14.1], [5.598, 9.187, 6.474], [7.549, 9.87, 12.57], [0.24, 7.899, 6.027], [1.313, 8.304, 10.775], [7.71, 3.206, 21.518], [8.632, 3.539, 17.547], [8.686, 7.561, 16.07], [5.148, 4.761, 15.775], [7.71, 10.208, 21.519], [3.872, 1.453, 22.015], [7.377, 3.225, 15.232], [1.206, 6.702, 23.11], [7.754, 1.455, 23.475], [10.238, 6.704, 21.716], [10.237, 3.204, 21.718], [4.407, 3.276, 19.207], [2.501, 4.952, 23.486], [1.207, 3.202, 23.111], [7.402, 0.123, 17.739], [2.444, 7.675, 17.384], [8.156, 6.208, 17.763], [7.754, 4.954, 23.473], [6.461, 3.201, 23.105], [8.588, 1.229, 13.945], [9.124, 4.953, 22.003], [7.791, 3.143, 19.33], [10.07, 5.057, 17.897], [6.003, 9.72, 16.74], [0.06, 1.452, 23.531], [8.706, 9.075, 14.743], [7.772, 5.984, 15.091], [5.314, 1.451, 23.536], [1.268, 0.415, 18.255], [6.758, 7.987, 16.613], [1.207, 10.201, 23.111], [0.06, 4.953, 23.532], [2.46, 6.706, 21.529], [1.244, 8.661, 19.575], [7.001, 4.725, 16.432], [3.773, 5.077, 19.839], [2.944, 10.18, 19.179], [10.236, 10.202, 21.72], [8.773, 1.222, 19.783], [6.132, 1.882, 19.599], [4.985, 10.202, 21.723], [6.46, 6.701, 23.104], [2.501, 1.456, 23.488], [5.313, 8.451, 23.536], [2.419, 6.933, 19.344], [9.124, 1.453, 22.003], [0.875, 5.778, 19.121], [2.459, 3.207, 21.528], [7.711, 6.706, 21.518], [7.547, 7.1, 19.462], [6.182, 4.133, 18.45], [2.502, 8.454, 23.485], [3.873, 8.452, 22.014], [6.346, 8.616, 19.358], [6.924, 0.068, 19.641], [5.314, 4.952, 23.536], [7.753, 8.454, 23.473], [3.655, 1.43, 19.905], [10.259, 9.721, 18.878], [7.532, 2.929, 13.33], [0.059, 8.451, 23.533], [4.985, 3.202, 21.723], [9.747, 8.788, 17.327], [6.461, 10.201, 23.105], [9.124, 8.452, 22.003], [3.74, 8.446, 19.933], [2.509, 4.681, 15.97], [4.307, 10.151, 17.692], [4.985, 6.701, 21.722], [3.872, 4.952, 22.015], [2.459, 10.208, 21.529], [8.922, 8.436, 19.904], [2.746, 7.705, 16.076], [2.199, 3.789, 16.988], [1.071, 2.066, 13.442], [9.699, 2.302, 15.824], [4.604, 0.89, 13.772], [7.221, 6.428, 13.015], [6.411, 10.462, 14.892], [1.18, 0.305, 16.151], [0.262, 5.1, 14.491], [3.214, 3.192, 17.676], [10.228, 6.152, 16.244], [0.867, 3.574, 17.231], [1.179, 0.069, 14.028], [8.763, 4.896, 19.858]]}, "structure_after_r2SCAN": {"cell_angstrom": [10.5, 10.5, 29.0], "elements": "O O O O O O Si O Si Si Si O O O O O Si Si Si O O O O O O Si Si Si O O O Si O O O O Si O O O O Si O O O O Si Si O O Si Si O O Si O O O O O Si Si Si Si O O O Si O O O Si O O Hf O O Hf O Hf O O O Hf O Hf O O O O Hf O Hf Hf Hf Hf O O O O O O Hf O O O Hf O Hf O O O O Hf O O Hf Hf O O O Hf O O Hf O Hf O O O Hf Hf O O O Hf Hf O O O O Hf O O B B Ag Ag Ag Ag O Ag Ag O O O O O", "tags": "10111001101101000101001001100010000101111001000010001111001111100101010121112212222122111221211121121122211112112222121221122112211122122111222111111111111111", "positions_angstrom": [[8.038, 2.71, 10.058], [5.072, 6.774, 6.761], [5.226, 6.532, 10.345], [8.615, 4.214, 12.091], [0.801, 6.904, 10.128], [7.881, 7.636, 6.424], [1.552, 8.604, 6.767], [7.478, 7.903, 10.979], [4.201, 5.305, 10.049], [4.148, 9.952, 6.599], [6.96, 9.47, 11.126], [2.883, 8.496, 10.51], [2.979, 3.093, 6.669], [3.616, 0.581, 10.627], [3.766, 5.393, 8.491], [9.77, 1.144, 8.856], [4.413, 2.364, 6.9], [3.973, 6.002, 15.045], [8.202, 1.289, 9.26], [4.941, 3.896, 10.4], [1.189, 4.68, 8.25], [5.832, 3.13, 6.592], [1.09, 8.465, 12.394], [2.469, 7.542, 7.631], [9.342, 5.638, 5.703], [2.721, 4.799, 12.534], [3.832, 9.584, 11.231], [9.357, 4.074, 6.15], [6.7, 7.83, 8.616], [0.802, 9.751, 7.63], [2.907, 5.391, 11.013], [0.252, 5.694, 9.111], [4.373, 0.968, 6.052], [9.897, 6.681, 8.111], [2.63, 5.498, 6.168], [7.534, 5.45, 9.934], [3.447, 0.871, 9.053], [5.915, 2.11, 12.357], [0.587, 9.694, 10.131], [5.98, 4.542, 12.753], [1.193, 4.5, 12.9], [7.42, 2.819, 6.872], [1.883, 1.278, 8.87], [3.554, 3.37, 12.564], [0.444, 3.66, 6.062], [4.423, 2.023, 8.488], [1.805, 4.212, 6.794], [0.62, 0.262, 8.87], [4.002, 7.606, 15.313], [3.784, 10.035, 8.192], [9.432, 7.019, 6.571], [6.34, 7.835, 7.038], [3.396, 9.631, 12.812], [9.96, 4.617, 9.968], [6.754, 6.862, 9.934], [1.997, 8.808, 14.985], [8.34, 2.939, 5.464], [7.462, 1.465, 7.805], [3.532, 5.844, 13.478], [5.371, 9.298, 10.947], [5.079, 3.447, 11.973], [8.498, 4.234, 10.485], [1.861, 9.436, 13.486], [3.541, 6.37, 7.216], [8.438, 3.956, 7.548], [7.612, 10.514, 10.058], [2.795, 9.296, 5.894], [7.828, 10.54, 13.964], [5.598, 9.187, 6.474], [7.216, 9.888, 12.614], [0.24, 7.899, 6.027], [1.272, 8.329, 10.756], [7.806, 4.156, 21.344], [8.821, 4.328, 17.434], [8.961, 8.172, 16.02], [5.361, 5.393, 15.527], [7.806, 11.157, 21.344], [3.968, 2.402, 21.841], [7.636, 3.787, 15.174], [1.302, 7.651, 22.936], [7.85, 2.404, 23.301], [10.334, 7.653, 21.542], [10.333, 4.153, 21.544], [4.576, 4.164, 19.09], [2.597, 5.902, 23.312], [1.303, 4.151, 22.936], [7.498, 0.996, 17.571], [2.748, 8.189, 17.213], [8.508, 6.944, 17.71], [7.85, 5.903, 23.299], [6.557, 4.15, 22.93], [8.46, 1.474, 13.599], [9.22, 5.902, 21.828], [7.941, 4.07, 19.21], [10.311, 5.833, 17.896], [6.119, 10.286, 16.888], [0.156, 2.401, 23.357], [8.86, 9.481, 14.54], [7.948, 6.66, 15.031], [5.41, 2.4, 23.362], [1.377, 1.308, 17.945], [7.053, 8.561, 16.956], [1.303, 11.15, 22.937], [0.156, 5.902, 23.358], [2.556, 7.655, 21.355], [1.397, 9.581, 19.289], [7.201, 5.361, 16.3], [3.909, 6.006, 19.653], [3.02, 11.102, 19.0], [10.332, 11.151, 21.545], [8.887, 2.191, 19.624], [6.249, 2.821, 19.444], [5.081, 11.151, 21.549], [6.556, 7.65, 22.93], [2.597, 2.405, 23.313], [5.409, 9.4, 23.362], [2.635, 7.762, 19.199], [9.22, 2.402, 21.829], [1.041, 6.683, 19.084], [2.555, 4.156, 21.353], [7.807, 7.655, 21.343], [7.621, 8.084, 19.148], [6.35, 5.068, 18.301], [2.598, 9.404, 23.31], [3.969, 9.401, 21.839], [6.388, 9.65, 19.138], [7.079, 1.046, 19.488], [5.41, 5.901, 23.361], [7.849, 9.403, 23.298], [3.77, 2.345, 19.731], [10.398, 10.598, 18.629], [7.479, 3.202, 13.337], [0.155, 9.4, 23.358], [5.081, 4.151, 21.549], [9.954, 9.625, 17.085], [6.557, 11.15, 22.931], [9.22, 9.401, 21.828], [3.838, 9.377, 19.762], [2.678, 5.353, 15.797], [4.344, 10.952, 17.5], [5.081, 7.65, 21.547], [3.968, 5.901, 21.84], [2.555, 11.157, 21.354], [8.973, 9.412, 19.671], [2.886, 8.202, 15.883], [2.416, 4.541, 16.884], [0.878, 2.447, 13.387], [10.015, 3.132, 15.817], [4.624, 0.82, 13.818], [7.09, 6.57, 13.037], [6.512, 10.74, 14.944], [1.221, 0.86, 15.842], [0.346, 5.638, 14.478], [3.484, 3.981, 17.517], [10.503, 6.857, 16.17], [1.118, 4.363, 17.252], [1.214, 0.384, 13.717], [8.998, 5.723, 19.737]]}, "run_times": ["melt and quench of 2 cells with the learned potential PET-MAD, 64 runs (158 atoms): 3,214 to 6,331 s each on 4 vCPUs (AMD EPYC, Intel Xeon).", "r²SCAN relaxation, 126 runs (158 atoms): 135 to 856 s each on 16 vCPUs (AMD EPYC, Intel Xeon).", "HSE06 single point, 4 runs (158 atoms): 378 to 540 s each on 16 vCPUs (AMD EPYC)."]}